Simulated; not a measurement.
{"formula": "C8H8Br2CdN2S2", "space_group": "P-1", "property": "orbital make-up of the electronic states", "method": {"name": "r²SCAN+rVV10, with Löwdin's projections of the states", "program": "our DFT code", "known_error": "In our tests on 61 crystals, our DFT code and VASP agreed within 0.05 eV on a centre and 1 point on a share nine times in ten, but another choice of orbitals often changes a share by 10 to 60% of itself, and typically moves a centre by 0.1 eV, or by 0.3 for an early metal's d and 0.7 for a metal's p."}, "notes": ["Our DFT code projects the states on free atoms' orbitals, made orthogonal by Löwdin's method, and our own script averages over energy, so counts and shares are approximate.", "A shell's centre is the mean energy of the middle 80% of its filled states, over all its element's atoms, and its marks are the means around their 10% and 90% points. Its count includes its share of the bonds, so a formally empty shell has one too.", "What a shell has below the lowest energy that is counted, as in the 2s bands of N, O and F, is left out, so its count can be short.", "In our tests against measurement (in arXiv:1505.05245 and arXiv:2007.11150), r²SCAN put the d states of Zn and Cd 1.6 to 3.2 eV too high.", "Energies are from the valence-band top, and states are counted down to −12 eV, or −17 for Cd 4d. A shell may have gaps between its marks, so its centre is a mean and needn't be a level. Weight in a distant band can pull a mark far out, and the centre too.", "The shares of the highest filled and the lowest empty state are means over any states that are degenerate with them. Those within 0.3 eV can differ, since a flatter band nearby can outweigh that state.", "The rest of the states lies in shells that aren't named, such as most elements' outer s, or in no orbital, as between the atoms. Most metals' empty p shells aren't projected on, so their neighbours' counts and shares take in part of that weight.", "These states are calculated without spin–orbit coupling, which would split Br 4p.", "The remaining notes are on the crystal's structure and ground state.", "The gap in r²SCAN+rVV10 is typically 20 to 30% too narrow, by our tests."], "values": {"filled_shells": {"N 2p": {"electrons_per_atom": 3.6, "centre_eV": -4.56, "lower_mark_eV": -9.5, "upper_mark_eV": -1.7}, "H 1s": {"electrons_per_atom": 0.6, "centre_eV": -5.56, "lower_mark_eV": -8.8, "upper_mark_eV": -3.8}, "Cd 4d": {"electrons_per_atom": 10.0, "centre_eV": -7.18, "lower_mark_eV": -7.4, "upper_mark_eV": -6.7}, "C 2p": {"electrons_per_atom": 2.7, "centre_eV": -5.26, "lower_mark_eV": -9.1, "upper_mark_eV": -1.3}, "S 3p": {"electrons_per_atom": 3.7, "centre_eV": -3.89, "lower_mark_eV": -8.1, "upper_mark_eV": -1.6}, "Br 4p": {"electrons_per_atom": 5.7, "centre_eV": -1.43, "lower_mark_eV": -3.1, "upper_mark_eV": -0.7}}, "shares_within_0.3_eV_of_the_valence_band_top_percent": {"C 2p": 78, "S 3p": 15, "H 1s": 3, "Br 4p": 2, "N 2p": 1, "the rest": 1}, "shares_within_0.3_eV_of_the_conduction_band_bottom_percent": {"C 2p": 64, "S 3p": 22, "H 1s": 3, "N 2p": 2, "the rest": 8}, "shares_of_the_highest_filled_state_percent": {"C 2p": 78, "S 3p": 16, "H 1s": 3, "N 2p": 1, "Br 4p": 1, "the rest": 1}, "shares_of_the_lowest_empty_state_percent": {"C 2p": 60, "S 3p": 25, "H 1s": 4, "N 2p": 3, "the rest": 8}}, "structure": {"cell": {"a": 7.046, "b": 9.558, "c": 10.312, "alpha": 112.46, "beta": 105.51, "gamma": 93.35}, "sites": [["N", "2i", 0.2266, 0.3123, 0.2114], ["N", "2i", 0.2548, 0.1426, 0.9282], ["H", "2i", 0.0586, 0.5549, 0.3865], ["H", "2i", 0.2494, -0.0142, 0.5747], ["H", "2i", 0.2409, 0.5634, 0.5484], ["H", "2i", 0.2421, 0.8329, 1.0066], ["H", "2i", 0.2772, -0.0079, 0.2687], ["H", "2i", 0.1403, 0.149, 0.6523], ["H", "2i", 0.3132, 0.6172, 0.4187], ["H", "2i", 0.4021, 0.1664, 0.7047], ["Cd", "2i", 0.25, 0.409, 0.0267], ["C", "2i", 0.2102, 0.5375, 0.4315], ["C", "2i", 0.2304, 0.3766, 0.3499], ["C", "2i", 0.2447, 0.1598, 0.1687], ["C", "2i", 0.2627, 0.1069, 0.2767], ["C", "2i", 0.2487, 0.0704, 0.02], ["C", "2i", 0.2486, 0.9155, 0.9589], ["C", "2i", 0.2579, 0.0456, 0.7981], ["C", "2i", 0.2627, 0.0878, 0.6747], ["S", "2i", 0.2583, 0.2517, 0.4351], ["S", "2i", 0.256, 0.8605, 0.7834], ["Br", "2i", 0.1496, 0.6866, 0.1643], ["Br", "2i", 0.3445, 0.5103, 0.825]], "relaxed_in": "r²SCAN+rVV10", "starting_structure": "a measured one from the Crystallography Open Database"}, "ground_state": {"method": "r²SCAN+rVV10", "program": "our DFT code", "energy_above_hull_meV_per_atom": 222, "magnetic_order": "none"}, "run_times": {"this_property": ["Our DFT code, r²SCAN+rVV10 single point with density of states (46 atoms, 36 k-points, 378-point k-mesh for the density of states): 2.6 min on 16 vCPUs (AMD EPYC)."]}}